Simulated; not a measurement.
{"material": "amorphous Ge₃₀Sb₁₆Te₄₈Se₆", "nominal_atomic_percent": {"Ge": 30.0, "Sb": 16.0, "Se": 6.0, "Te": 48.0}, "how_its_cells_were_made": "A learned potential (a NEP) cooled 6 melts of about 100 atoms (starting temperature 1200 K) at 0.7 to 6.3 K/ps, under 0.3 GPa, and another, PET-MAD, annealed them. VASP, in r²SCAN+rVV10 without spin, then relaxed each glass's atoms and volume at 0 K. The melts were cooled under a load, which was chosen to bring six trial glasses near their measured densities. So fast a quench leaves more disorder than a real glass has, and the composition may really crystallise or unmix.", "cell": "Number 4 of 6. One cell's values scatter about the glass's.", "atoms_in_the_cell": {"Ge": 30, "Sb": 16, "Se": 6, "Te": 48}, "structure": {"method": "A learned potential's quench, last relaxed in r²SCAN+rVV10 by our DFT code.", "cubic_cell_side_angstrom": 14.748, "positions_angstrom": {"Ge": [[10.0, 5.63, 3.08], [3.22, 4.96, 13.56], [11.12, 8.54, 10.98], [9.53, 0.87, 8.62], [11.09, 7.14, 8.79], [10.24, 2.41, 0.04], [10.4, 13.45, 1.38], [6.83, 2.67, 9.5], [8.38, 13.62, 2.85], [9.44, 10.64, 13.96], [7.57, 7.8, 10.16], [2.2, 5.05, 2.5], [3.05, 11.56, 3.87], [10.32, 10.85, 11.62], [9.49, 12.54, 6.15], [12.24, 7.5, 6.46], [4.4, 6.16, 9.86], [8.71, 11.37, 9.75], [6.65, 13.22, 10.12], [4.91, 9.85, 10.51], [13.42, 0.93, 12.62], [9.28, 8.18, 14.5], [7.23, 14.4, 14.34], [5.55, 3.75, 3.24], [6.36, 5.69, 6.51], [14.04, 10.4, 12.92], [12.28, 0.09, 2.14], [5.84, 14.72, 12.19], [13.35, 3.95, 8.02], [9.74, 3.39, 7.0]], "Sb": [[7.63, 5.17, 1.78], [3.22, 8.6, 12.26], [0.23, 8.46, 9.24], [0.22, 11.78, 7.09], [10.6, 3.65, 11.0], [1.86, 1.67, 0.85], [9.12, 9.57, 3.12], [2.9, 11.54, 14.21], [2.07, 8.25, 5.21], [2.31, 0.93, 10.4], [0.67, 0.49, 7.12], [1.61, 0.88, 3.76], [12.89, 1.31, 5.95], [0.23, 7.5, 0.66], [6.89, 11.43, 3.53], [5.65, 14.72, 5.58]], "Se": [[7.03, 9.81, 11.59], [8.59, 1.25, 10.91], [7.01, 0.57, 1.81], [4.54, 12.03, 9.69], [2.18, 6.7, 10.64], [11.14, 11.28, 0.79]], "Te": [[3.46, 12.91, 6.07], [12.0, 1.7, 9.49], [14.72, 6.47, 7.16], [7.47, 3.41, 5.49], [5.54, 0.41, 8.42], [5.5, 6.22, 12.25], [12.31, 3.32, 13.43], [0.15, 13.84, 9.57], [5.19, 8.23, 8.42], [8.05, 3.65, 14.13], [9.9, 14.64, 13.82], [9.35, 0.11, 4.95], [14.51, 2.96, 4.33], [11.21, 7.16, 1.22], [9.02, 5.3, 8.78], [10.67, 13.03, 8.45], [12.46, 12.27, 11.96], [4.55, 4.28, 8.12], [3.08, 7.01, 0.69], [3.37, 14.09, 13.05], [4.32, 9.28, 3.76], [12.89, 10.16, 8.11], [1.25, 2.9, 8.37], [0.14, 6.84, 3.4], [13.32, 13.79, 4.29], [0.13, 10.4, 0.71], [6.91, 7.64, 0.69], [2.3, 9.98, 7.88], [5.1, 2.46, 11.6], [10.94, 10.81, 4.84], [0.91, 2.43, 12.34], [9.46, 6.89, 12.21], [1.44, 10.83, 11.47], [13.21, 7.99, 12.51], [3.38, 13.13, 1.85], [12.89, 5.33, 10.26], [7.0, 11.75, 6.34], [11.66, 4.86, 5.75], [0.24, 3.99, 0.86], [11.2, 2.48, 2.48], [4.63, 6.01, 4.39], [7.11, 11.73, 14.72], [8.64, 7.32, 4.71], [3.8, 2.19, 5.04], [14.18, 14.55, 0.37], [9.05, 9.13, 8.23], [4.36, 3.29, 0.68], [0.56, 10.55, 4.32]]}}, "density": {"method": "The volume that VASP's r²SCAN+rVV10 gave after the learned potential's quench.", "known_error": "It was about 4% under the measured density in 32 chalcogenide glasses and films.", "g_per_cm3": 5.55}, "thermal_conductivity": {"method": "Calculated by the harmonic theory of Allen and Feldman, in r²SCAN+rVV10 without spin, by our plane-wave PAW DFT code. That relaxed the cell's atoms again at its volume, to 0.003 eV/Å, and found its force constants by perturbation theory, at 300 eV and Γ. They were interpolated to 4×4×4 wavevectors. The long-ranged forces of the Born charges are left out in this cell, where the filled and empty levels at that k-point, which may be a defect's, lie within 0.5 eV, and the levels there are smeared by 0.05 eV. A mode's diffusivity sums its couplings to the others by the heat flux, and we gave that sum's delta function a Gaussian's standard deviation of 0.31 meV, which is four spacings of the lower half of the modes. The modes have Bose–Einstein statistics, and the structure is frozen at every temperature. Anharmonicity, the long free paths of sound waves, any electrons' heat and a film's interfaces are left out.", "known_error": "It usually reads low, and it failed its check on changes. For about 35 chalcogenide glasses and films at room temperature, it gave a median of about 0.75 of the measured value, and 0.6 to 1.15 for eight in ten. Most bulk selenides read about 0.7, as did Ge₂Sb₂Te₅, the best-measured film, while one laboratory's films and two Te-rich glasses mostly read high. It followed the changes among bulk Ge–Ga–Se glasses, but among like tellurides it did worse than assuming none. Other temperatures are unchecked, and many such glasses soften or crystallise below 600 K.", "at_300_k_w_per_m_k": 0.146, "along_x_y_and_z_at_300_k_w_per_m_k": [0.144, 0.142, 0.152], "by_temperature_w_per_m_k": {"100 K": 0.137, "150 K": 0.142, "200 K": 0.144, "250 K": 0.146, "300 K": 0.146, "400 K": 0.147, "500 K": 0.147, "600 K": 0.147}}, "notes_on_the_results": {"remarks": ["5 of the 6 melts showed Bragg peaks at first, and ended amorphous only when cooled again, faster."]}, "run_times": ["r²SCAN+rVV10 relaxation, perturbation theory and Allen–Feldman sums in our DFT code (100 atoms): 1,252 s on 16 vCPUs (AMD EPYC)."]}